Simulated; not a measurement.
{"material": "amorphous Zn₃₆Ga₃₃W₁₇In₁₄ oxide", "nominal_atomic_percent": {"Ga": 12.82, "In": 5.44, "O": 61.17, "W": 6.6, "Zn": 13.98}, "how_its_cells_were_made": "The learned potential PET-MAD-S 1.6 cooled 6 melts of about 100 atoms (starting temperature 2800 to 3600 K) at 62 to 79 K/ps, with its pressure corrected to DFT's, to 45% of their starting temperature, and then to 300 K in a few ps. VASP, in r²SCAN+rVV10 without spin, then relaxed each glass's atoms and volume at 0 K. Springs kept the hot anions from pairing. So fast a quench leaves more disorder than a real glass has, and the composition may really crystallise or unmix.", "cell": "Number 6 of 6. One cell's values scatter about the glass's.", "atoms_in_the_cell": {"Ga": 12, "In": 6, "O": 62, "W": 7, "Zn": 14}, "structure": {"method": "A learned potential's quench, last relaxed in r²SCAN+rVV10 by our DFT code.", "cubic_cell_side_angstrom": 10.993, "positions_angstrom": {"Ga": [[5.58, 10.16, 1.03], [5.77, 4.18, 6.54], [2.29, 7.51, 8.72], [8.55, 3.18, 1.58], [9.28, 4.83, 4.05], [8.66, 5.1, 6.72], [1.03, 5.16, 10.56], [0.1, 1.47, 1.98], [2.96, 0.81, 1.73], [0.75, 4.19, 2.67], [6.79, 6.61, 4.66], [0.51, 4.61, 7.88]], "In": [[6.89, 5.82, 1.18], [4.88, 0.8, 6.46], [10.89, 10.06, 7.8], [2.38, 9.09, 5.59], [9.88, 2.06, 9.51], [8.35, 1.91, 6.27]], "O": [[4.71, 0.26, 2.2], [5.93, 6.15, 10.27], [2.51, 6.63, 1.95], [0.35, 3.65, 9.52], [6.92, 2.04, 1.61], [4.31, 4.55, 7.63], [10.04, 0.1, 2.66], [5.58, 0.68, 8.45], [5.69, 3.66, 9.78], [9.97, 9.06, 6.22], [2.5, 9.99, 1.38], [4.11, 9.9, 6.47], [10.27, 5.77, 7.24], [7.89, 4.42, 2.87], [5.04, 2.32, 3.7], [7.03, 5.1, 7.54], [9.1, 3.71, 5.54], [6.67, 7.06, 2.88], [6.22, 2.42, 6.33], [7.77, 1.67, 4.05], [1.09, 0.9, 0.52], [10.62, 9.18, 0.62], [2.41, 4.31, 3.49], [7.12, 10.43, 2.19], [1.04, 10.55, 9.46], [9.48, 1.81, 0.57], [6.53, 10.93, 10.68], [5.24, 4.51, 1.66], [3.16, 1.97, 5.96], [1.51, 0.01, 6.47], [8.64, 3.03, 8.18], [1.8, 1.51, 2.99], [5.94, 10.88, 4.68], [10.29, 3.02, 2.63], [8.62, 6.25, 9.4], [8.53, 6.2, 5.15], [7.71, 10.85, 7.02], [3.66, 8.7, 3.91], [5.72, 5.11, 4.96], [8.77, 9.1, 4.0], [1.47, 5.86, 8.87], [1.39, 8.5, 7.52], [4.94, 8.54, 0.69], [9.85, 8.63, 9.11], [3.27, 4.76, 10.38], [2.5, 1.85, 8.66], [6.69, 8.95, 8.83], [8.16, 7.75, 0.67], [10.8, 6.45, 0.06], [1.62, 7.12, 5.38], [6.53, 8.05, 5.73], [1.01, 3.38, 6.64], [10.87, 1.26, 7.85], [1.98, 8.26, 10.4], [1.43, 4.05, 0.95], [8.69, 0.23, 9.47], [10.81, 5.57, 3.41], [9.9, 0.63, 5.39], [3.62, 2.03, 0.52], [4.05, 6.99, 8.82], [8.12, 4.37, 0.23], [0.78, 9.6, 4.19]], "W": [[6.3, 1.02, 3.31], [10.15, 10.26, 4.27], [4.64, 5.11, 9.34], [9.44, 7.43, 10.36], [1.65, 1.72, 7.13], [1.19, 9.76, 0.05], [7.04, 10.69, 8.79]], "Zn": [[0.0, 7.33, 6.32], [3.5, 8.26, 2.06], [7.64, 4.3, 9.33], [3.37, 4.94, 1.75], [2.03, 2.46, 10.53], [5.35, 8.01, 9.88], [1.81, 6.49, 3.69], [5.95, 4.04, 3.4], [5.37, 2.77, 0.56], [2.96, 2.62, 4.15], [7.77, 8.58, 2.45], [8.15, 0.43, 0.7], [8.06, 9.02, 6.1], [5.14, 9.06, 4.99]]}}, "density": {"method": "The volume that VASP's r²SCAN+rVV10 gave after the learned potential's quench.", "known_error": "It was 4% from the measured density (root mean square) in 45 oxide glasses and dense films.", "g_per_cm3": 5.9}, "thermal_conductivity": {"method": "Calculated by the harmonic theory of Allen and Feldman, in r²SCAN+rVV10 without spin, by our plane-wave PAW DFT code. That relaxed the cell's atoms again at its volume, to 0.003 eV/Å, and found its force constants by perturbation theory, at 500 eV and Γ. They were interpolated to 4×4×4 wavevectors, with the long-ranged forces of the Born charges. A mode's diffusivity sums its couplings to the others by the heat flux, and we gave that sum's delta function a Gaussian's standard deviation of 0.98 meV, which is four spacings of the lower half of the modes. The modes have Bose–Einstein statistics, and the structure is frozen at every temperature. Anharmonicity, the long free paths of sound waves, any electrons' heat and a film's interfaces are left out.", "known_error": "It usually reads low, and it failed its check on films. For about 55 bulk oxide glasses at room temperature, it gave a median 0.8 of the measured value, and 0.65 to 1.1 for eight in ten. About a quarter of those were measured as diffusivities, which we multiplied by our own heat capacities. For 19 oxide and nitride films the median was 0.8 too, but that range was 0.5 to 1.6, and it predicted the changes between one laboratory's films no better than assuming none. In–Zn and In–Ga–Zn oxides read 0.45 to 0.75, and no oxide of Hf or Zr could be checked. Other temperatures are nearly unchecked, and the cold values can be much lower still, as Si₃N₄'s was at 100 K.", "at_300_k_w_per_m_k": 0.642, "along_x_y_and_z_at_300_k_w_per_m_k": [0.615, 0.624, 0.689], "by_temperature_w_per_m_k": {"100 K": 0.392, "150 K": 0.496, "200 K": 0.563, "250 K": 0.61, "300 K": 0.642, "400 K": 0.683, "500 K": 0.706, "600 K": 0.72}}, "dielectric_response": {"method": "Perturbation theory in r²SCAN+rVV10 by our DFT code, on a shifted 2×2×2 mesh, with the ions' part from the harmonic modes at Γ. One soft mode can dominate that part in a cell.", "known_error": "These weren't themselves checked against measurements. In 356 oxide cells both constants were a median 2% above those of a method in VASP, whose static constant erred by about 25% against measured oxides. That one was 1.6 to 1.8 times too high for five of nine films with much La or Zr, and only 0.4 to 0.6 of the four highest measured constants, those of Nb₂O₅, SrTa₂O₆, LaLuO₃ and a bismuth borate.", "electronic_dielectric_constant": 3.82, "static_dielectric_constant": 20.3, "mean_born_charges_e": {"Ga": 2.95, "In": 3.45, "O": -1.98, "W": 5.22, "Zn": 2.17}}, "run_times": ["r²SCAN+rVV10 relaxation, perturbation theory with a field and Allen–Feldman sums in our DFT code (101 atoms): 675 s on 16 vCPUs (AMD EPYC)."]}